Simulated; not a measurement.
{"formula": "Ca3Pd7Au2", "space_group": "R-3m", "property": "electric field gradients and quadrupole couplings", "method": {"name": "r²SCAN", "program": "our DFT code", "known_error": "These runs use's own PAW data, which differ from the ground state's."}, "notes": ["The gradients are for atoms at rest. Vzz is the tensor's principal value of largest size. A coupling is the size of eQVzz/h, for the isotope's tabulated quadrupole moment Q (Stone, IAEA, INDC(NDS)-0833, 2021). A site's number counts its element's sites in the structure's order.", "Spin–orbit coupling is left out, which can move the gradients at and beside Au. In our tests it moved some heavy elements' by next to nothing, and Bi's in Bi₂Se₃ by over half."], "caution": "Some of these results are doubtful; see the notes after them.", "values": {"sites": {"Ca1": {"Vzz_1e21_V_per_m2": 2.82, "asymmetry": 0.0, "isotope": "43Ca", "quadrupole_coupling_size_MHz": 2.78, "highest_NQR_line_MHz": 0.596}, "Ca2": {"Vzz_1e21_V_per_m2": 0.44, "asymmetry": 0.0, "isotope": "43Ca", "quadrupole_coupling_size_MHz": 0.439, "highest_NQR_line_MHz": 0.094}, "Pd1": {"Vzz_1e21_V_per_m2": -9.13, "asymmetry": 0.0, "isotope": "105Pd", "quadrupole_coupling_size_MHz": 146, "highest_NQR_line_MHz": 43.7}, "Pd2": {"Vzz_1e21_V_per_m2": -7.52, "asymmetry": 0.85, "isotope": "105Pd", "quadrupole_coupling_size_MHz": 120, "highest_NQR_line_MHz": 32.5}, "Au": {"Vzz_1e21_V_per_m2": -23.1, "asymmetry": 0.0, "Vzz_axis": "along c", "isotope": "197Au", "quadrupole_coupling_size_MHz": 306, "highest_NQR_line_MHz": 153}}}, "structure": {"cell": {"a": 5.407, "c": 26.756}, "sites": [["Ca", "3a", 0, 0, 0], ["Ca", "6c", 0, 0, 0.1402], ["Pd", "3b", 0, 0, 0.5], ["Pd", "18h", 0.1656, 0.8344, 0.248], ["Au", "6c", 0, 0, 0.3331]], "relaxed_in": "r²SCAN", "starting_structure": "a calculated one from the Alexandria database"}, "ground_state": {"method": "r²SCAN", "program": "our DFT code", "energy_above_hull_meV_per_atom": 0, "magnetic_order": "none"}, "notes_on_the_results": {"notes": ["By Löwdin's projections in our DFT code, Au's d orbitals hold 9.72 electrons, and dxy + dx²−y² − (dxz + dyz)/2 − dz² is +0.04, with z along the axis of Vzz. These counts move charge from anions to cations, so they compare only between sites with like neighbours, and to about 0.03 electron. A positive imbalance makes Vzz more positive, but uneven p orbitals, which aren't counted, often outweigh it.", "The gradient at Pd1 and Pd2 is what is left of large parts that cancel. In our repeats of gradients over 0.3 × 10²¹ V/m² that passed our other checks, our DFT code's and VASP's sizes differed by over a quarter at 3 of 36 sites of Pd.", "The gradient at Au is less sure than the known error says. Those of linear gold(I) were 11 to 38% too small, and those of square-planar gold(III) up to 1.9 mm/s off, most of all where the measured one is near zero.", "At Ca1, Ca2, Pd1 and Pd2, a coarser mesh of k-points may change the gradient by up to a quarter, or by 0.04 × 10²¹ V/m² where it is small.", "Where the asymmetry is near 1, Vzz's sign and axis say little."]}, "run_times": {"this_property": ["Our DFT code, r²SCAN single point with electric field gradients (12 atoms, 864 k-points): 2.3 min on 4 vCPUs (Intel Xeon).", "Our DFT code, r²SCAN single point with electric field gradients on a coarser k-mesh as a check (12 atoms, 500 k-points): 71 s on 4 vCPUs (Intel Xeon).", "Our DFT code, r²SCAN single point (12 atoms, 500 k-points): 20 s on 4 vCPUs (AMD EPYC).", "Together these used 15 vCPU-minutes."]}}